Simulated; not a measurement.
{"formula": "Sr3ScCrO6", "space_group": "R-3c", "property": "dielectric response", "method": {"name": "r²SCAN+U (U = 1 eV on Cr) finite displacements for the vibrations and the Born charges, by forces and Berry phases, and HSE06 perturbation theory for the electronic permittivity, at 0 K, in its magnetic order", "program": "dft", "known_error": "In our tests of this method on magnetic insulators in which HSE06 gave a value, most of them with a U, the electronic permittivity was typically 5% from the measured one (12 crystals, whose mean errors reached 10%), and the static one typically 7% (15, many measured at room temperature, whose mean errors reached 21%)."}, "notes": ["Perturbation theory here doesn't take r²SCAN with spin, so the electronic permittivity is HSE06's, on the same structure.", "The indices and the reflectance, at normal incidence, hold well below the gap and above the vibrations, and the polarisability is by Clausius and Mossotti's relation. A single permittivity is a mean over directions, and the single index and the reflectance follow from the mean electronic permittivity. The principal indices are listed lowest first, and the birefringence is their spread.", "Tensors have x along a and y in the plane of a and b, and a Born tensor is that of the atom at its site's listed position, with a row for each direction of the field.", "The listed frequencies are harmonic, at Γ and transverse, with each degenerate set given once. Stability away from Γ wasn't calculated.", "The remaining notes are on the crystal's structure and ground state.", "In our tests on oxides, the gap in r²SCAN with a U missed measured ones by 0.5 eV on average, and was about as often too wide as too narrow.", "r²SCAN+U can choose the wrong magnetic order, or give one to a crystal that really has none."], "structure": {"cell": {"a": 9.696, "c": 10.926}, "sites": [["Sr", "18e", 0.3659, 0, 0.25], ["Sc", "6a", 0, 0, 0.25], ["Cr", "6b", 0, 0, 0], ["O", "36f", 0.0194, 0.1698, 0.3846]], "relaxed_in": "r²SCAN+U (U = 1 eV on Cr)", "starting_structure": "a calculated one from the Materials Cloud three-dimensional crystals database, as copied in the data set Massive Atomic Diversity"}, "values": {"static_permittivity": 13.2, "electronic_permittivity": 3.84, "ionic_permittivity": 9.35, "refractive_index": 1.96, "principal_refractive_indices": [1.913, 1.913, 2.047], "birefringence": 0.134, "reflectance_below_the_gap": 0.105, "electronic_polarisability_Å3_per_formula_unit": 17.2, "static_permittivity_tensor": [[11.8, 0, 0], [0, 11.8, 0], [0, 0, 15.9]], "electronic_permittivity_tensor": [[3.66, 0, 0], [0, 3.66, 0], [0, 0, 4.19]], "born_charges_e": [{"site": "Sr", "mean": 2.56, "tensor": [[2.66, 0, 0], [0, 2.73, 0.26], [0, 0.15, 2.29]]}, {"site": "Sc", "mean": 3.4, "tensor": [[2.38, 0, 0], [0, 2.38, 0], [0, 0, 5.42]]}, {"site": "Cr", "mean": 2.56, "tensor": [[2.23, 0.01, 0], [-0.01, 2.23, 0], [0, 0, 3.24]]}, {"site": "O", "mean": -2.27, "tensor": [[-1.82, 0.41, -0.09], [0.34, -2.4, 0.16], [-0.11, 0.19, -2.59]]}], "infrared_active_frequencies_cm-1": [127, 129, 151, 161, 202, 207, 234, 272, 330, 352, 373, 383, 432, 442, 477, 496, 530], "permittivity_that_each_adds": [0.02, 0.0, 0.47, 0.01, 3.13, 0.81, 0.01, 0.07, 3.28, 0.0, 0.02, 0.01, 0.54, 0.02, 0.39, 0.09, 0.48], "other_optical_frequencies_cm-1": [117, 123, 130, 149, 164, 169, 176, 213, 217, 224, 266, 276, 306, 308, 357, 379, 408, 430, 488, 510, 512, 532, 559, 600, 621], "highest_polar_longitudinal_frequency_cm-1": 640}, "ground_state": {"method": "r²SCAN+U", "program": "dft", "energy_above_hull_meV_per_atom": 0, "magnetic_order": "antiferromagnetic"}, "notes_on_the_results": {"notes": ["Of the 9.35 that the ions add to the mean permittivity, 3.28 comes from the vibration at 330 cm⁻¹ (kinetic energy 55% O and 41% Sc), 3.13 from that at 202 cm⁻¹ (40% Sr, 38% O and 13% Cr) and 0.81 from that at 207 cm⁻¹ (43% O, 40% Cr and 17% Sr). The lowest vibration that adds 0.1 or more is at 151 cm⁻¹ (41% Sr, 22% Cr, 21% Sc and 17% O), and adds 0.47. The polar vibrations' mean frequency, weighted by what each adds and taken over inverse squares, is 246 cm⁻¹.", "The lowest optical vibration's kinetic energy is 98% Sr, and the highest one's 100% O.", "The structure's symmetry forbids piezoelectricity.", "For comparison, the crystal was relaxed again and calculated wholly in PBEsol, with a U of 2.8 eV on Cr. Its volume there is 2.0% smaller. That gives a mean electronic permittivity of 4.48 and a static one of 14.2, with the lowest vibration at 116 cm⁻¹. That relaxation, and any run in PBEsol with phonons or Berry phases, count in this record's times, but not in its values."]}, "run_times": {"this_property": ["r²SCAN+U finite-difference Γ-point phonons with their ground state (22 atoms, 54 k-points, spin-polarised): 13 min on 16 vCPUs (AMD EPYC).", "r²SCAN+U single point with Berry-phase polarisation, 13 runs (22 atoms, 4×4×4 k-mesh, spin-polarised): 35 s to 1.7 min each on 16 vCPUs (AMD EPYC), summing to 16 min.", "HSE06 single point (22 atoms, 3×3×3 k-mesh, spin-polarised): 34 s on 16 vCPUs (AMD EPYC).", "HSE06 DFPT permittivity and Born charges with their ground state (22 atoms, 3×3×3 k-mesh, spin-polarised): 9.3 min on 32 vCPUs (AMD EPYC).", "PBEsol+U single point (22 atoms, 54 k-points, spin-polarised): 13 s on 4 vCPUs (AMD EPYC).", "PBEsol+U single point (22 atoms, 128 k-points, spin-polarised): 10 s on 16 vCPUs (AMD EPYC).", "PBEsol+U relaxation (22 atoms, 54 k-points, spin-polarised, 5 steps): 9 s on 16 vCPUs (AMD EPYC).", "PBEsol+U single point with band energies, 2 runs (22 atoms, 128 k-points, spin-polarised): 12 s (bands at 32 k-points) and 17 s (bands at 55 k-points) on 16 vCPUs (AMD EPYC).", "PBEsol+U DFPT Γ-point phonons, permittivity and Born charges with their ground state (22 atoms, 54 k-points, spin-polarised): 9.6 min on 16 vCPUs (AMD EPYC).", "Together these used 16 vCPU-hours."]}}